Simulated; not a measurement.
{"formula": "LaGaO3", "space_group": "R-3c", "property": "spin–orbit splittings at the band edges", "method": {"name": "r²SCAN with spin–orbit coupling", "program": "dft", "known_error": "In our tests on 11 semiconductors with no atom heavier than tellurium, r²SCAN's split-off energies were typically 5% under the measured ones (in Carrier and Wei, arXiv:cond-mat/0403409), while its gaps are usually too narrow, and its spin splittings have had only one test against measurement (Sakano et al., arXiv:1205.3005)."}, "notes": ["The bands, and so the gap, were made self-consistent with spin–orbit coupling, with no atom moved.", "The crystal has an inversion, which with time reversal keeps every level twofold, so no band's spins are split.", "Coordinates of k are in the reciprocal axes of the conventional cell.", "The remaining notes are on the crystal's structure and ground state.", "The gap in r²SCAN is typically 20 to 30% too narrow, by our tests."], "values": {"r²SCAN_gap_without_the_coupling_eV": 4.44, "r²SCAN_gap_with_the_coupling_eV": 4.44, "valence_top_at": "near k = (0.34, 0.34, 0)", "conduction_bottom_at": "Γ", "valence_spin_splitting_meV": 0, "valence_spin_splitting_coefficient_α_eV_Å": 0, "conduction_spin_splitting_meV": 0, "conduction_spin_splitting_coefficient_α_eV_Å": 0}, "measured": ["Measured on LaGaO3 (Pnma): band gap 4.4 eV.", "Measured on LaGaO3 (orthorhombic perovskite, Pnma): band gap 4.4 eV."], "structure": {"cell": {"a": 5.531, "c": 13.351}, "sites": [["La", "6a", 0, 0, 0.25], ["Ga", "6b", 0, 0, 0], ["O", "18e", 0.4389, 0, 0.25]], "relaxed_in": "r²SCAN", "starting_structure": "a calculated one from the Materials Project"}, "ground_state": {"method": "r²SCAN", "program": "dft", "energy_above_hull_meV_per_atom": 0, "magnetic_order": "none"}, "notes_on_the_results": {"notes": ["Without the coupling, neither edge is a threefold level that lies clear of the other bands, so no split-off energy is given."]}, "run_times": {"this_property": ["r²SCAN+SOC single point with band energies (10 atoms, 80 k-points, with a search for the band edges): 39 s on 16 vCPUs (AMD EPYC)."]}}